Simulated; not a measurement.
{"formula": "KSnBr2F", "space_group": "P2_1/m", "property": "one free layer's structure and bands, and the energy to peel it off the crystal", "method": {"name": "r²SCAN+rVV10, with HSE06 for the gap that is marked so", "program": "dft", "known_error": "In our tests its exfoliation energies lay within the wide scatter of measurements for three crystals and 35% under the one measurement for a fourth, the gaps of 11 monolayers were on average a fifth narrower than tunnelling spectra give on a substrate (which itself narrows them), and the ionisation energies of three dichalcogenides were within 0.15 eV of the usual values on a substrate, so that with the narrow gaps their affinities came out 0.4 to 0.6 eV too large, while wide-gap BN's ionisation energy was 1.5 eV too small. Those tests were all without HSE06."}, "notes": ["X lies along the layer's a, and Y along its b.", "Here k is in the reciprocal vectors of the layer's cell.", "The layer's other figures leave out spin–orbit coupling.", "The layer was relaxed with about 14 Å of vacuum between its images, keeping its symmetry, and wasn't tested for distortions or unstable vibrations. Its cell is converged to about 0.3% by its stress, with any steps made between relaxations in fixed cells.", "The space group and the ground state are the bulk crystal's, as are the sizes of the errors in the later notes, though their warnings about the method hold for the layer too.", "The remaining notes are on the crystal's structure and ground state.", "The gap of a halide in r²SCAN+rVV10 is typically 25 to 35% too narrow, by our tests."], "caution": "Some of these results are doubtful; see the notes after them.", "structure": {"free_layer": {"layer_group_in_its_standard_setting": "p2_1/m11", "cell": {"a": 4.206, "b": 7.712, "gamma": 90.0}, "columns": ["element", "x", "y", "height_Å"], "atoms": [["K", 0.75, 0.2047, -0.745], ["K", 0.25, 0.7953, 0.745], ["Sn", 0.75, 0.7625, -2.796], ["Sn", 0.25, 0.2375, 2.796], ["Br", 0.25, 0.0266, -2.987], ["Br", 0.25, 0.5235, -1.768], ["Br", 0.75, 0.4765, 1.768], ["Br", 0.75, 0.9734, 2.987], ["F", 0.75, 0.8484, -0.846], ["F", 0.25, 0.1516, 0.846]], "relaxed_in": "r²SCAN+rVV10"}, "bulk_crystal": {"cell": {"a": 7.794, "b": 4.243, "c": 8.568, "beta": 108.78}, "sites": [["K", "2e", 0.1645, 0.25, 0.3963], ["Sn", "2e", 0.6385, 0.25, 0.1692], ["Br", "2e", 0.1194, 0.25, 0.8714], ["Br", "2e", 0.5503, 0.25, 0.7029], ["F", "2e", 0.8172, 0.25, 0.4063]], "relaxed_in": "r²SCAN+rVV10", "starting_structure": "a calculated one from the Alexandria database"}}, "values": {"exfoliation_energy_meV_per_Å2": 15.8, "exfoliation_energy_meV_per_atom": 52, "layer_band_gap_eV": 3.61, "layer_gap_is_direct": null, "layer_least_direct_gap_eV": 3.65, "layer_least_direct_gap_at": "Y", "layer_band_gap_hse06_eV": 4.06, "layer_band_gap_with_spin_orbit_eV": 3.53, "layer_ionisation_energy_eV": 6.14, "layer_electron_affinity_eV": 2.53, "layer_magnetic_order": "none", "layer_thickness_between_outermost_nuclei_Å": 5.97, "layer_strain_when_freed_percent": {"least": -1.1, "greatest": -0.9}, "layer_spacing_in_the_crystal_Å": 8.11, "shortest_contact_between_layers_Å": 3.68}, "ground_state": {"method": "r²SCAN+rVV10", "program": "dft", "energy_above_hull_meV_per_atom": 0, "magnetic_order": "none"}, "notes_on_the_results": {"notes": ["The layer's gap comes out indirect, with its valence top at a point near k = (0.2, 0.5) and its conduction bottom at Y, but by under 0.1 eV, too little for the method to settle.", "In HSE06, by the DFT code, at the same positions and without spin–orbit coupling, the layer's gap is 4.06 eV, direct or nearly so. The crystal's gap in HSE06 is 3.69 eV.", "In the DFT code's r²SCAN+rVV10, the layer's gap is 3.53 eV with spin–orbit coupling and 3.61 eV without.", "The shortest contact between the crystal's layers is Sn–Sn, which may be partly a chemical bond, unlike those in the van der Waals crystals of our tests."]}, "run_times": {"this_property": ["r²SCAN+rVV10 single point, 12 runs (10 atoms): from 9 s (72 k-points) to 24 s (15 k-points, cell with vacuum) on 4 vCPUs (Intel Xeon), summing to 3.4 min.", "r²SCAN+rVV10 relaxation in a fixed cell, 5 runs (10 atoms, 18 k-points, cell with vacuum): from 6 s (6 steps) to 14 s (5 steps) on 16 vCPUs, summing to 52 s.", "r²SCAN+rVV10 single point with band energies, 4 runs (10 atoms, 18 k-points): from 6 s (bands at 50 k-points) to 18 s (bands at 18 k-points) on 16 vCPUs, summing to 41 s.", "HSE06 single point with band energies (10 atoms, 15 k-points, bands at 2 k-points, cell with vacuum): 10 s on 32 vCPUs (Intel Xeon).", "HSE06 single point with band energies (10 atoms, 30 k-points, bands at 5 k-points): 10 s on 16 vCPUs (AMD EPYC).", "r²SCAN+rVV10+SOC single point with band energies (10 atoms, 15 k-points, bands at 12 k-points, cell with vacuum): 18 s on 16 vCPUs (Intel Xeon).", "Together these used 51 vCPU-minutes."]}}